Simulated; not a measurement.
{"formula": "C16H12N2OS", "space_group": "P-1", "property": "Bader charges", "method": {"name": "r²SCAN+rVV10, with Bader's analysis of the density", "program": "our DFT code", "known_error": "In our tests on over 100 crystals, our DFT code's and VASP's mean charges of an element differed by 0.01 e in the median, and by about 0.3 e at most, in perchlorates, where our DFT code's match a calculation with all the electrons."}, "notes": ["Sites are numbered by element in the order of the structure's list, and are given only where an element's atoms differ by 0.05 e or more.", "A Bader charge is not an oxidation state: in a salt it's usually smaller, and in an alloy it also counts how the atoms share the space.", "Our own script averages the atoms' charges, and gives any maximum of the density on a bond between two like atoms of a non-metal or metalloid to those atoms.", "The remaining notes are on the crystal's structure and ground state.", "In a crystal of molecules, the gap in r²SCAN+rVV10 was typically 35 to 45% narrower than by G₀W₀ in our tests."], "structure": {"cell": {"a": 7.021, "b": 9.158, "c": 10.39, "alpha": 76.19, "beta": 80.57, "gamma": 88.24}, "sites": [["C", "2i", -0.0063, 0.1036, 0.3387], ["C", "2i", 0.0534, 0.3958, 0.1835], ["C", "2i", 0.0941, 0.2897, 0.6536], ["C", "2i", 0.1291, 0.6498, 0.7456], ["C", "2i", 0.1589, 0.7964, 0.6684], ["C", "2i", 0.1775, 0.3419, 0.5201], ["C", "2i", 0.1777, 0.1515, 0.2706], ["C", "2i", 0.2087, 0.2976, 0.192], ["C", "2i", 0.2138, 0.243, 0.7492], ["C", "2i", 0.2378, 0.8556, -0.0026], ["C", "2i", 0.2437, 0.953, 0.0824], ["C", "2i", 0.3357, 0.7227, 0.0139], ["C", "2i", 0.3777, 0.3462, 0.4878], ["C", "2i", 0.3552, 0.9159, 0.1826], ["C", "2i", 0.4117, 0.2533, 0.7054], ["C", "2i", 0.4522, 0.6802, 0.1166], ["H", "2i", 0.0282, 1.0108, 0.602], ["H", "2i", 0.0617, 0.7141, 0.3176], ["H", "2i", 0.0763, 0.5096, 0.1223], ["H", "2i", 0.0893, 0.3793, 0.4424], ["H", "2i", 0.1546, 0.8868, 0.9156], ["H", "2i", 0.1645, 0.0569, 0.0706], ["H", "2i", 0.1568, 0.2032, 0.8548], ["H", "2i", 0.2471, 0.5708, 0.7519], ["H", "2i", 0.3, 0.8325, 0.612], ["H", "2i", 0.3312, 0.6452, 0.9505], ["H", "2i", 0.3514, 0.3357, 0.14], ["H", "2i", 0.4471, 0.3882, 0.3844], ["O", "2i", 0.456, 0.4374, 0.8585], ["N", "2i", 0.4608, 0.7865, 0.196], ["N", "2i", 0.4948, 0.3038, 0.5792], ["S", "2i", 0.3735, 0.0263, 0.297]], "relaxed_in": "r²SCAN+rVV10", "starting_structure": "a measured one from the Crystallography Open Database"}, "values": {"mean_charges_e": {"C": 0.16, "H": 0.08, "O": -1.25, "N": -1.28, "S": 0.19}, "charges_of_unlike_sites_e": {"C1": -0.04, "C2": -0.05, "C3": -0.03, "C4": -0.05, "C5": -0.03, "C6": -0.03, "C7": -0.18, "C8": -0.03, "C9": 0.01, "C10": -0.05, "C11": 0.03, "C12": -0.03, "C13": 0.55, "C14": 0.28, "C15": 0.95, "C16": 1.32, "H1": 0.07, "H2": 0.08, "H3": 0.06, "H4": 0.09, "H5": 0.07, "H6": 0.06, "H7": 0.07, "H8": 0.12, "H9": 0.07, "H10": 0.11, "H11": 0.11, "H12": 0.09}, "mean_basin_volumes_Å3": {"C": 10.6, "H": 6.3, "O": 17.6, "N": 14.0, "S": 26.3}}, "ground_state": {"method": "r²SCAN+rVV10", "program": "our DFT code", "energy_above_hull_meV_per_atom": 235, "magnetic_order": "none"}, "notes_on_the_results": {"notes": ["The remaining notes are on the crystal's structure and ground state.", "Its volume ends 5% smaller than in the measured structure from which it began. The calculation leaves out thermal and zero-point expansion."]}, "run_times": {"this_property": ["Our DFT code, r²SCAN+rVV10 single point with Bader charges (64 atoms, 72 k-points): 38 s on 16 vCPUs (AMD EPYC)."]}}